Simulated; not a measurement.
{"formula": "LaIr3B2", "space_group": "P6/mmm", "property": "phonon-limited electrical resistivity", "method": {"name": "Harmonic phonons and their coupling to the electrons by linear response in r²SCAN, without spin–orbit coupling, and then the Boltzmann equation, whose result our own script scales to the converged plasma energy", "program": "dft", "known_error": "In our tests it gave 0.35 to 1.6 times the measured resistivities of 37 compounds, and typically 0.85 times."}, "notes": ["The mesh of phonons stands for a supercell 11 Å wide. The electrons' smearing of 0.4 eV, with which the phonons were calculated, can hide a weak charge-density wave. For the sums over the Fermi surface, the phonons and their coupling were interpolated onto a much denser mesh.", "The resistivity that is given without an axis is the inverse of the conductivity's mean over directions, the mean free path is a mean too, and the plasma energy a root mean square.", "The mean free path isn't scaled to the converged plasma energy, and its convergence with the mesh for the Fermi surface wasn't checked. With an eighth of the points on the mesh for the Fermi surface, the resistivity comes out within 1%, and the wire's differs by under 1%. The full mesh's density of states is within 3% of the converged one. The phonons' own mesh wasn't refined.", "Spin–orbit coupling is left out, which may matter with Ir.", "In our tests on 20 superconductors, λ in r²SCAN was typically 1.5 times the value inferred from experiment."], "structure": {"cell": {"a": 5.567, "c": 3.104}, "sites": [["La", "1a", 0, 0, 0], ["Ir", "3g", 0.5, 0, 0.5], ["B", "2c", "1/3", "2/3", 0]], "relaxed_in": "r²SCAN", "starting_structure": "a measured one from the Crystallography Open Database"}, "values": {"resistivity_300K_microohm_cm": 51, "resistivity_by_axis_300K_microohm_cm": {"a": 63, "c": 37}, "resistivity_rise_300K_percent_per_K": 0.35, "resistivity_77K_microohm_cm": 11, "resistivity_of_8nm_wire_along_best_of_three_axes_300K_microohm_cm": 50, "current_weighted_mean_free_path_300K_nm": 5.0, "drude_lifetime_300K_fs": 6.1, "electronic_thermal_conductivity_by_wiedemann_franz_300K_W_per_m_K": 14, "plasma_energy_eV": 4.0, "plasma_energy_by_axis_eV": {"a": 3.5, "c": 4.8}, "root_mean_square_fermi_speed_1e6_m_per_s": 0.52, "states_of_both_spins_at_fermi_level_per_eV_per_atom": 0.3, "electron_phonon_coupling_lambda": 0.86, "transport_electron_phonon_coupling": 0.97, "phonon_energy_below_which_half_of_the_transport_coupling_lies_meV": 7.3, "phonon_energy_below_which_half_of_the_resistivity_at_77K_lies_meV": 6.4}, "ground_state": {"method": "r²SCAN", "program": "dft", "energy_above_hull_meV_per_atom": 41, "magnetic_order": "none"}, "notes_on_the_results": {"notes": ["In μΩ cm, the resistivity is 1207 times the transport coupling, λ_tr, over the square of the plasma energy in eV, times 0.96 for how fully 300 K excites the phonons, and times 0.71 for the rest: the current favours the states that scatter least, and the bands change within kT of the Fermi level. The rise with temperature and the value at 77 K are by Ziman's formula, which at 77 K lay 10 to 80% above the full Boltzmann equation in our tests.", "The wire is a square one along c, the best of three directions at right angles, whose walls scatter every electron diffusely. Wires in other directions may differ: in our two tests on cubic metals, they gave up to 7% more in NiAl, and about twice as much in ReO₃."]}, "run_times": {"this_property": ["r²SCAN single point, 2 runs (6 atoms): 3 s (128 k-points) and 9 s (1,296 k-points) on 4 vCPUs.", "r²SCAN relaxation (6 atoms, 588 k-points, 5 steps): 14 s on 4 vCPUs (AMD EPYC).", "r²SCAN relaxation (6 atoms, 1,296 k-points, 6 steps): 6 s on 16 vCPUs (AMD EPYC).", "r²SCAN DFPT electron–phonon coupling with its ground state, Boltzmann resistivity and Eliashberg equations (6 atoms, 432 k-points, 16-point q-mesh, 8,192-point fine k- and q-mesh): 8.4 min on 16 vCPUs (AMD EPYC).", "Together these used 2.3 vCPU-hours."]}}